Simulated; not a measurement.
{"formula": "GaP", "space_group": "F-43m", "property": "a dopant's or impurity's charge states, levels and formation energy", "of": {"defect": "Mn on Ga's site"}, "series": ["Guests on Ga's site in GaP (F-43m)", "Mn on Ga's site in different crystals"], "results": {"r²SCAN": {"method": {"name": "r²SCAN supercell at one k-point, searched from several starting structures in PBEsol, corrected for its size, and set against HSE06's band edges, with the energies of the states that are stable or nearly so from a larger supercell of 128 atoms", "program": "VASP 6.6.1 for the supercells and the alignment of the band edges, and our DFT code for the host's permittivities, gap in HSE06 and competing phases, with our own scripts for the search, the relaxations and the size correction", "known_error": "As it's run here, against 45 measured levels of 3d metals on a site (19 in Si or Ge), this method was 0.21 eV off on average, or 17% of the gap (101% at worst), and mostly too high, where guessing mid-gap is 24% off. Any that it didn't find in the gap (8) count as at its edge. That missed our pass mark, since it often mistook the change from one guest to another. As it's run here, 30 levels of 3d metals were 0.19 eV from measured ones on average, or 22% of their mean depth, and mostly too high. Any that it didn't find in the gap (1) count as at its edge. The tests of the method as it's run here weren't blind: the calculation, and our rules for which values count, were refined after results on those cases had been seen, though nothing was fitted to them. With earlier builds and no larger supercell, a blind test passed our mark on 28 levels of Ti to Cu, nearly all in tetrahedral semiconductors, whose depths were 0.18 eV from measured ones on average (21% of the mean depth), though both in gaps of over 3.5 eV were 0.8 eV too high. Formation energies were checked only for 8 interstitial 3d metals in Si, and were 0.43 eV (16%) from measured ones on average, and mostly too low.", "formation_energies": "They are VASP's, all lowered by 0.01 eV, which is our DFT code's difference from it on single points at a charge of −1, each with its own elements. That is because VASP's PAW files here are lighter."}, "values": {"host_band_gap_in_HSE06_eV": 2.26, "stable_charges": [0, -1], "further_charges_may_be_stable": true, "transition_levels": [{"charges": "0/-1", "above_valence_band_eV": 0.39, "below_conduction_band_eV": 1.87}], "formation_energy_with_fermi_level_at_valence_band_top_eV": {"0": 1.35, "-1": 1.73, "-2": 4.44}, "formation_energy_with_fermi_level_in_mid_gap_eV": 0.6, "growth_for_these_energies": {"favours_the_defect": "most", "chemical_potentials_from_elements_at_0_K_eV": {"Mn": -0.68, "Ga": -0.49}, "in_equilibrium_with": ["solid MnP (structure from our own calculations)"]}, "unpaired_electrons": {"0": 4, "-1": 5}}, "bader_charges": {"method": "Bader's partition of r²SCAN's density in our DFT code, on VASP's structures and spins, in units of e. They are usually much smaller than formal charges.", "by_the_cell's_charge": {"0": {"guest": 1.0, "atom_that_it_replaces": 0.92, "nearest_neighbours": [{"element": "P", "count": 4, "mean_charge": -0.96, "in_the_perfect_crystal": -0.92}]}, "−1": {"guest": 0.99, "atom_that_it_replaces": 0.92, "nearest_neighbours": [{"element": "P", "count": 4, "mean_charge": -1.02, "in_the_perfect_crystal": -0.92}]}}}, "second_code": {"method": "Our DFT code repeated the stable states in r²SCAN as single points on VASP's structures and spins, with its own PAW files and its own energies of the elements. It then searched each for a lower electronic state, with the spin free and the atoms held. The structures, the band edges, any change in a larger supercell and any hydrogen-like estimate are taken from the first calculation, so those aren't checked.", "levels_above_valence_band": {"(0/−1)": {"VASP_eV": 0.39, "dft_eV": 0.39, "difference_as_percent_of_the_gap": 0.0}}, "formation_energy_from_the_elements_in_mid_gap": {"VASP_eV": 0.42, "dft_eV": 0.41, "difference_as_percent": -2.2}, "search_by_charge": {"0": "It found no state more than 0.05 eV lower.", "−1": "It found no state more than 0.05 eV lower."}}}, "HSE06": {"method": {"name": "HSE06 supercell at one k-point, with the atoms relaxed from where r²SCAN left them after a search in PBEsol, and corrected for its size, with r²SCAN's changes of energy in a larger supercell of 128 atoms", "program": "Our DFT code, after the semilocal runs in VASP 6.6.1, with our own scripts for the search, the relaxations and the size correction", "known_error": "As it's run here, against 45 measured levels of 3d metals on a site (19 in Si or Ge), this method was 0.18 eV off on average, or 16% of the gap (101% at worst), where guessing mid-gap is 24% off. Any that it didn't find in the gap (7) count as at its edge. That missed our pass mark, since it often mistook the change from one guest to another. As it's run here, 30 levels of 3d metals were 0.18 eV from measured ones on average, or 21% of their mean depth. Any that it didn't find in the gap (5) count as at its edge. The tests of the method as it's run here weren't blind: the calculation, and our rules for which values count, were refined after results on those cases had been seen, though nothing was fitted to them."}, "values": {"host_band_gap_eV": 2.26, "stable_charges": [0, -1], "transition_levels": [{"charges": "0/-1", "above_valence_band_eV": 0.37, "below_conduction_band_eV": 1.89, "doubt": "Its hole may be widely spread, which in so small a cell makes it too deep"}]}}, "DD-RSH-CAM": {"method": {"name": "DD-RSH-CAM supercell at one k-point, with the atoms relaxed from where r²SCAN left them after a search in PBEsol, and corrected for its size, with r²SCAN's changes of energy in a larger supercell of 128 atoms", "program": "Our DFT code, after the semilocal runs in VASP 6.6.1, with our own scripts for the search, the relaxations and the size correction", "known_error": "As it's run here, against 42 measured levels of 3d metals on a site (19 in Si or Ge), this method was 0.23 eV off on average, or 19% of the gap (89% at worst), where guessing mid-gap is 24% off. Any that it didn't find in the gap (7) count as at its edge. That missed our pass mark, since it often mistook the change from one guest to another. It gave no value for 3 more. As it's run here, 27 levels of 3d metals were 0.44 eV from measured ones on average, or 51% of their mean depth. We count that as a miss. Any that it didn't find in the gap (7) count as at its edge. It gave no value for 3 more, which may be the harder ones. The tests of the method as it's run here weren't blind: the calculation, and our rules for which values count, were refined after results on those cases had been seen, though nothing was fitted to them."}, "values": {"host_band_gap_eV": 2.31, "stable_charges": [0, -1], "transition_levels": [{"charges": "0/-1", "above_valence_band_eV": 0.38, "below_conduction_band_eV": 1.94, "doubt": "Its hole may be widely spread, which in so small a cell makes it too deep"}]}}}, "formation_energy_from_the_elements_in_mid_gap": {"about": "The guest comes from its element at 0 K, and any atom that it replaces returns to its own, so no compound limits their chemical potentials. The Fermi level is in the middle of HSE06's gap, and each method has its own lowest charge there. The elements have r²SCAN's structures and magnetic orders in each method, but for weak moments and moves worth under 0.05 eV, and any change that r²SCAN found in a larger supercell is added in each. Unless it's noted otherwise, the r²SCAN and rev-vdW-DF2 values are VASP's, shifted by our DFT code's difference from it on single points in r²SCAN. The HSE06 value comes from the same code and supercells as its levels, with no dispersion forces. The rev-vdW-DF2 value comes from single points in VASP on r²SCAN's structures and spins, at each charge within 0.5 eV of the lowest in r²SCAN. HSE06's and rev-vdW-DF2's formation energies haven't been checked against measurements. HSE06's value rests on elemental Mn, and a hybrid is poorly suited to a magnetic metal.", "r²SCAN": {"program": "VASP, shifted towards our DFT code", "charge": -1, "energy_eV": 0.41}, "HSE06": {"program": "our DFT code", "charge": -1, "energy_eV": -0.04, "by_charge_with_fermi_level_at_valence_band_top_eV": {"0": 0.72, "−1": 1.09}}, "rev-vdW-DF2": {"program": "VASP, shifted towards our DFT code", "charge": -1, "energy_eV": 0.95}, "agreement": {"on_the_sign": "too near zero to tell", "spread_eV": 0.99, "spread_as_percent_of_the_mean_size": 212}}, "explaining_quantities": {"about": "These are for the first supercell, and the charges that came out stable, except those whose energy is only an estimate. Each functional relaxes from the last one's structure, and stops once it's predicted to gain under 8 meV more (16 in r²SCAN, after its first step), so distances may be a few hundredths of an Å off its own minimum, or still the last one's. One k-point can split bonds that should be equal, by as much as 6% for a soft centre in a narrow gap, and so a splitting of that size doesn't show a real distortion. A guest's move off its site may be false too. Orbitals are Kohn–Sham ones at the supercell's one k-point, which misses the band edges, and count from that functional's own valence-band top with no correction for the cell's charge, so they aren't transition levels. The nearest atoms needn't all be bonded.", "host_band_edges_on_r²SCAN's_structure_with_the_mean_potentials_aligned": {"r²SCAN": {"valence_band_top_eV": 0.0, "conduction_band_bottom_eV": 1.85}, "HSE06": {"valence_band_top_eV": -0.25, "conduction_band_bottom_eV": 2.01}}, "host_static_permittivity_in_r²SCAN_principal_values": [11.4, 11.4, 11.4], "r²SCAN": {"moments_and_shares": "within VASP's atomic spheres", "nearest_atoms_of_the_replaced_atom_Å": {"P": [2.36, 2.36, 2.36, 2.36]}, "by_charge": {"0": {"nearest_atoms_Å": {"P": [2.36, 2.36, 2.37, 2.37]}, "guest_off_its_site_Å": 0.03, "largest_move_of_a_host_atom_Å": 0.04, "the_cell's_moment_μB": 4, "moment_on_the_guest_μB": 3.87, "highest_filled_orbital": {"eV": -0.02, "percent_on_the_guest": 31}, "lowest_empty_orbital": {"eV": 0.43, "percent_on_the_guest": 27}}, "-1": {"nearest_atoms_Å": {"P": [2.38, 2.38, 2.39, 2.4]}, "guest_off_its_site_Å": 0.05, "largest_move_of_a_host_atom_Å": 0.05, "the_cell's_moment_μB": 5, "moment_on_the_guest_μB": 4.12, "highest_filled_orbital": {"eV": 0.41, "percent_on_the_guest": 28}, "lowest_empty_orbital": {"eV": 2.14, "percent_on_the_guest": 46}}}}, "HSE06": {"moments_and_shares": "Hirshfeld's and Voronoi's, in our DFT code", "nearest_atoms_of_the_replaced_atom_Å": {"P": [2.36, 2.36, 2.36, 2.36]}, "by_charge": {"0": {"nearest_atoms_Å": {"P": [2.39, 2.39, 2.4, 2.4]}, "guest_off_its_site_Å": 0.04, "largest_move_of_a_host_atom_Å": 0.07, "the_cell's_moment_μB": 4, "highest_filled_orbital": {"eV": -0.23, "percent_on_the_guest": 2}, "lowest_empty_orbital": {"eV": 0.6, "percent_on_the_guest": 15}}, "-1": {"nearest_atoms_Å": {"P": [2.4, 2.4, 2.4, 2.41]}, "guest_off_its_site_Å": 0.04, "largest_move_of_a_host_atom_Å": 0.06, "the_cell's_moment_μB": 5, "moment_on_the_guest_μB": 4.4, "highest_filled_orbital": {"eV": 0.18, "percent_on_the_guest": 12}, "lowest_empty_orbital": {"eV": 2.66, "percent_on_the_guest": 7}}}}, "DD-RSH-CAM": {"moments_and_shares": "Hirshfeld's and Voronoi's, in our DFT code", "nearest_atoms_of_the_replaced_atom_Å": {"P": [2.36, 2.36, 2.36, 2.36]}, "by_charge": {"0": {"nearest_atoms_Å": {"P": [2.42, 2.42, 2.44, 2.44]}, "guest_off_its_site_Å": 0.04, "largest_move_of_a_host_atom_Å": 0.11, "the_cell's_moment_μB": 4, "moment_on_the_guest_μB": 4.49, "highest_filled_orbital": {"eV": -0.19, "percent_on_the_guest": 1}, "lowest_empty_orbital": {"eV": 0.66, "percent_on_the_guest": 9}}, "-1": {"nearest_atoms_Å": {"P": [2.43, 2.43, 2.43, 2.43]}, "guest_off_its_site_Å": 0.04, "largest_move_of_a_host_atom_Å": 0.09, "the_cell's_moment_μB": 5, "moment_on_the_guest_μB": 4.59, "highest_filled_orbital": {"percent_on_the_guest": 8}, "lowest_empty_orbital": {"eV": 2.76, "percent_on_the_guest": 2}}}}}, "structure": {"host": {"relaxed_in": "r²SCAN", "relaxed_by": "our DFT code", "cell": {"a": 5.452}, "sites": [["Ga", "4a", 0, 0, 0], ["P", "4c", 0.25, 0.25, 0.25]], "starting_structure": "a measured one from the Crystallography Open Database"}, "defect_in_r²SCAN": {"supercell_vectors_Å": [[-8.178, 0.0, 8.178], [0.0, 8.178, 8.178], [-8.178, 8.178, 0.0]], "the_16_nearest_atoms_from_the_guest_by_charge_Å": {"0": [["P", 1.34, -1.38, -1.37], ["P", -1.37, -1.38, 1.35], ["P", 1.35, 1.4, 1.35], ["P", -1.36, 1.39, -1.36], ["Ga", 2.71, 0.05, 2.71], ["Ga", 2.7, 0.05, -2.72], ["Ga", -2.72, 0.05, 2.7], ["Ga", 2.72, -2.71, -0.01], ["Ga", -0.01, -2.71, 2.73], ["Ga", -2.75, -2.71, -0.02], ["Ga", -0.02, -2.71, -2.75], ["Ga", -2.73, 0.05, -2.73], ["Ga", 2.71, 2.77, 0.0], ["Ga", 0.0, 2.77, 2.71], ["Ga", -2.73, 2.76, -0.02], ["Ga", -0.02, 2.77, -2.73]], "-1": [["P", 1.38, -1.34, -1.4], ["P", -1.41, -1.34, 1.38], ["P", 1.36, 1.43, 1.36], ["P", -1.37, 1.41, -1.37], ["Ga", -0.03, -2.68, 2.72], ["Ga", 2.72, -2.68, -0.03], ["Ga", 2.71, 0.08, 2.71], ["Ga", 0.01, -2.68, -2.74], ["Ga", -2.74, -2.68, 0.01], ["Ga", -2.73, 0.08, -2.72], ["Ga", -2.74, 0.03, 2.72], ["Ga", 2.72, 0.03, -2.74], ["Ga", 0.01, 2.77, 2.71], ["Ga", 2.71, 2.77, 0.0], ["Ga", -2.73, 2.77, -0.03], ["Ga", -0.03, 2.77, -2.73]]}}}, "notes": {"on all the methods": ["Charges from +4 to −4 were calculated, in a supercell of 54 atoms whose images lie 11.6 Å apart. There, at one mean-value k-point, away from Γ, VASP relaxed 74 defect structures with PBEsol, and then, with r²SCAN, the best at each charge that the defect held. A relaxation stops, often at its first step in the second functional, once it is predicted to gain under 4 meV more in the first or 8 meV in the second (16 after its first step), and that gain is counted. One that runs out of steps may have up to 50 meV left. The size correction (after Kumagai and Oba) uses a static permittivity of 11.4. Of the structures in PBEsol, 28 began from random distortions, at charges of +2, +1, 0, −1 and −2. Where PBEsol left other forms near the best there, the lowest few were relaxed in r²SCAN too. That stage found no clearly lower state that is counted.", "Only the nearest neighbours are listed, so longer bonds may be left out.", "Every value leaves out spin–orbit coupling, which in r²SCAN narrows the host's gap by 0.03 eV (1%).", "The host was relaxed with its symmetry kept. On a coarser k-mesh that both codes took, VASP's gap with the supercell's PAW files differs from our DFT code's in HSE06 by +0.000 eV (+0.0%), and in DD-RSH-CAM by +0.011 eV (+0.5%).", "DD-RSH-CAM's share of exact exchange comes from the electronic permittivity in r²SCAN, and wasn't made self-consistent. Fitted to the screening in the random-phase approximation on r²SCAN's bands, its inverse range is 1.25 Å⁻¹.", "The search can still miss a lower structure. In 91 settled defects of a random sample, twelve further random starting structures at each charge that they held lowered the least energy at some Fermi level by over 0.1 eV in 11, in r²SCAN's first supercell. The median of those falls was 0.4 eV (17% of the gap), and the largest 1.9 eV. Counting unstable charges too, 27 of 424 states fell by over 0.1 eV. This record's values include no such further random structures.", "To scale any error here, 0.1 eV is 4.4% of this crystal's gap in HSE06. The tests and other runs of ours that the methods' notes cite mostly used earlier builds of the programs."], "on r²SCAN": ["Aligned by the mean electrostatic potential, HSE06's valence-band top lies 0.25 eV below r²SCAN's, and its conduction-band bottom 0.16 eV above r²SCAN's, whose gap is 1.85 eV with the supercell's settings. Unless it is said below, a deep level stays put while those edges move, so its depth changes by that edge's shift.", "With r²SCAN, VASP also relaxed the states that are stable or nearly so in a larger supercell, of 128 atoms whose images lie 15.4 Å apart, and corrected them likewise. That changed their energies by +0.11 eV at 0 and −0.02 eV at −1. The results include those changes, while the structures and the relaxation that follows a capture are the first cell's. Any other charge takes the change of the nearest one that was repeated. Counting from the valence-band top, the first cell alone gave (0/−1) at 0.51 eV. A still larger cell might move (0/−1) by up to as much again, either way.", "At a charge of 0 the hole has a wide orbital made of the band's own states, so that hole's energy is counted from the valence-band top, and moves with it from r²SCAN to HSE06.", "At a charge of 0, with four unpaired electrons and 90% of the atoms' spin on one Mn, it has 4 P at 2.37 Å, where Ga had 4 P at 2.36 Å. At a charge of −1, with five unpaired electrons and 94% of the atoms' spin on one Mn, it has 4 P at 2.39 Å, where Ga had 4 P at 2.36 Å.", "The following capture's numbers are only for information, and aren't settled, since a carrier has a wide orbital, which so small a cell confines. At a charge of 0 the defect can capture an electron from the conduction-band bottom, which frees 1.87 eV. The atoms then move, by 1.0 amu^½ Å in mass-weighted distance, and give 0.15 eV to phonons, so the emission peaks at 1.73 eV. Of that relaxation, 0.04 eV is the correction for the cell's size, mostly for the ions' polarisation beyond it. The motion and its forces are only those within the cell. By the forces that set off that motion, the phonons' mean energy is 35 meV, and so the Huang–Rhys factor is 4.2. That makes the band 0.17 eV wide at half its height in the cold, and 0.22 eV at 300 K. The two states' parabolas cross 5.0 eV up, which is the classical barrier to capture without light. Any error in HSE06's gap passes into these energies.", "Where Mn has a partly filled d or f shell, its levels are less sure, since r²SCAN misplaces such a shell. At a charge of +2 a state with four unpaired electrons lay lowest in PBEsol, but had some of its charge in a band. So the one that was kept, with two unpaired electrons, may be an excited state, and that charge more stable than it seems.", "These further numbers aren't settled. A state at a charge of +1 isn't counted, since a carrier is too loosely held for this method to be trusted on its energy. If it is counted, then by r²SCAN's own states, at +2, +1, 0, −1, −2, −3 and −4, (+1/0) lies 0.11 eV above the valence-band top. A carrier in a wide orbital is counted from its band edge there, and moves with it from r²SCAN to HSE06. The energy of so spread a hole depends on the cell. At its one k-point, the perfect crystal's highest filled level lies 0.12 eV below the valence-band top.", "With the Fermi level at the valence-band top, the formation energy is 1.73 eV at a charge of +2, 7.60 eV at −3 and 11.01 eV at −4. By these runs those charges are never stable, and in a larger cell the defect may not keep them.", "With the Fermi level less than 0.53 eV below the conduction-band bottom its energy is below zero, so it would form until it had pushed the Fermi level back.", "The chemical potentials rest on energies at 0 K in r²SCAN, by our DFT code, of the elements, the host and any competing phases, each relaxed within its symmetry and searched for lower magnetic states in small cells. Those phases were picked from lists of known and predicted crystals by earlier calculations and learned potentials' estimates, so one may have been missed. Unmeasured cells that seem to be only the host with a little of the guest weren't counted.", "The formation energy depends only on the difference between the two chemical potentials, and other pairs may give the same."], "on HSE06": ["Our DFT code then relaxed the perfect cell and eight of the defect's structures in HSE06, on the same lattice. The perfect cell's atoms hardly moved. The valence-band top is the perfect cell's highest level, moved by HSE06's step from its k-point to the true top, and the gap of 2.3 eV is HSE06's by our DFT code.", "A carrier that is widely spread in r²SCAN isn't shown to be localised in the hybrid. In so small a cell such a hole's exchange with itself and the size correction tend to make its level too deep, and it may really be shallow.", "At each structure's end our DFT code searched for a lower electronic state, with the net spin free. The atoms were held in that search, so it can miss a state that is lower only once they have moved. At a charge of +2 it found a state 0.12 eV lower, with a net moment of 4.0 μB, which isn't counted, since a carrier is in a band or a wide orbital there, which gains too much by exchange with itself in so small a cell. At a charge of −4 it found a state 0.07 eV lower, with a net moment of 4.0 μB, which isn't counted, since a carrier is in a band or a wide orbital there, which gains too much by exchange with itself in so small a cell.", "With r²SCAN, VASP also relaxed the states that are stable or nearly so in a larger supercell, of 128 atoms whose images lie 15.4 Å apart, and corrected them likewise. That changed their energies by +0.11 eV at 0 and −0.02 eV at −1. HSE06 wasn't run in that cell, and its energies at those charges are given the same changes. A still larger cell might move a level by up to as much again, either way. Any other charge takes the change of the nearest one that was repeated.", "As the Fermi level rises through the gap, the defect's charge goes from 0 to −1. (0/−1) lies 0.37 eV above the valence-band top and 1.89 eV below the conduction-band bottom. No positive state was found to be stable in the gap (though the crossing (+1/0) lies only 0.13 eV inside the valence band).", "Counting from the valence-band top, the study from r²SCAN's energies, in the same gap, has (0/−1) at 0.39 eV.", "At a charge of 0, with four unpaired electrons and 88% of the atoms' spin on one Mn, it has 4 P at 2.39 Å, where Ga had 4 P at 2.36 Å. At a charge of −1, with five unpaired electrons and 88% of the atoms' spin on one Mn, it has 4 P at 2.40 Å, where Ga had 4 P at 2.36 Å.", "The defect's own relaxation in HSE06 gained 0.07 eV at +2, 0.07 eV at +1, 0.03 eV at 0, 0.01 eV at −1, 0.06 eV at −2, 0.20 eV at −3 and 0.30 eV at −4.", "The following capture's numbers are only for information, and aren't settled, since a carrier has a wide orbital, which so small a cell confines. At a charge of 0 the defect can capture an electron from the conduction-band bottom, which frees 1.89 eV. The atoms then move, by 1.2 amu^½ Å in mass-weighted distance, and give 0.13 eV to phonons, so the emission peaks at 1.75 eV. Of that relaxation, 0.04 eV is the correction for the cell's size, mostly for the ions' polarisation beyond it. The motion and its forces are only those within the cell. By the forces that set off that motion, the phonons' mean energy is 34 meV, and so the Huang–Rhys factor is 3.9. That makes the band 0.16 eV wide at half its height in the cold, and 0.21 eV at 300 K. The two states' parabolas cross 5.8 eV up, which is the classical barrier to capture without light. Any error in HSE06's gap passes into these energies.", "Where Mn has a partly filled d or f shell, its levels are less sure, since its starting structures and spins come from semilocal functionals, and a hybrid too can misplace such a shell."], "on DD-RSH-CAM": ["Our DFT code then relaxed the perfect cell and eight of the defect's structures in DD-RSH-CAM, on the same lattice. The perfect cell's atoms hardly moved. The valence-band top is the perfect cell's highest level, moved by DD-RSH-CAM's step from its k-point to the true top, and the gap of 2.3 eV is DD-RSH-CAM's by our DFT code. DD-RSH-CAM's share of exact exchange falls from 100% at short range to 11% at long range, which is the inverse of the crystal's electronic permittivity, and is half way between at 0.4 Å.", "A carrier is widely spread in the hybrid. In so small a cell such a hole's exchange with itself and the size correction tend to make its level too deep, and it may really be shallow.", "At each structure's end our DFT code searched for a lower electronic state, with the net spin free. The atoms were held in that search, so it can miss a state that is lower only once they have moved. For the states that count it found none more than 0.03 eV lower.", "With r²SCAN, VASP also relaxed the states that are stable or nearly so in a larger supercell, of 128 atoms whose images lie 15.4 Å apart, and corrected them likewise. That changed their energies by +0.11 eV at 0 and −0.02 eV at −1. DD-RSH-CAM wasn't run in that cell, and its energies at those charges are given the same changes. A still larger cell might move a level by up to as much again, either way. Any other charge takes the change of the nearest one that was repeated.", "As the Fermi level rises through the gap, the defect's charge goes from 0 to −1. (0/−1) lies 0.38 eV above the valence-band top and 1.94 eV below the conduction-band bottom. No positive state was found to be stable in the gap (though the crossing (+1/0) lies only 0.10 eV inside the valence band).", "Counting from the valence-band top, the study from r²SCAN's energies, in HSE06's gap of 2.3 eV, has (0/−1) at 0.39 eV. That puts (0/−1) 1.87 eV below HSE06's conduction-band bottom.", "At a charge of 0, with four unpaired electrons and 87% of the atoms' spin on one Mn, it has 4 P at 2.43 Å, where Ga had 4 P at 2.36 Å. At a charge of −1, with five unpaired electrons and 92% of the atoms' spin on one Mn, it has 4 P at 2.43 Å, where Ga had 4 P at 2.36 Å.", "In DD-RSH-CAM some of the charge is in a band at a charge of +2, −2, −3 and −4, so those are left out.", "The defect's own relaxation in DD-RSH-CAM gained 0.23 eV at +1, 0.10 eV at 0 and 0.04 eV at −1. At a charge of 0 a carrier has a wide orbital, which in so small a cell gains up to 0.19 eV too much by exchange with itself, so it may be bound that much less.", "The following capture's numbers are only for information, and aren't settled, since a carrier has a wide orbital, which so small a cell confines. At a charge of 0 the defect can capture an electron from the conduction-band bottom, which frees 1.94 eV. The atoms then move, by 1.1 amu^½ Å in mass-weighted distance, and give 0.12 eV to phonons, so the emission peaks at 1.81 eV. Of that relaxation, 0.04 eV is the correction for the cell's size, mostly for the ions' polarisation beyond it. The motion and its forces are only those within the cell. By the forces that set off that motion, the phonons' mean energy is 33 meV, and so the Huang–Rhys factor is 3.7. That makes the band 0.15 eV wide at half its height in the cold, and 0.20 eV at 300 K. The two states' parabolas cross 6.6 eV up, which is the classical barrier to capture without light. Any error in DD-RSH-CAM's gap passes into these energies.", "Where Mn has a partly filled d or f shell, its levels are less sure, since its starting structures and spins come from semilocal functionals, and a hybrid too can misplace such a shell."]}, "run_times": ["HSE06 single point, with a search for lower states, in our DFT code (54 atoms): 12 s on one H200.", "HSE06 relaxation, with a search for lower states, in our DFT code (54 atoms): 13 s on one H200.", "HSE06 band edges of the host in our DFT code (2 atoms): 6 s on 16 vCPUs (AMD EPYC).", "HSE06 relaxation, with a search for lower states, in our DFT code, 8 runs (54 atoms): 422 to 1,199 s each on 8 vCPUs (AMD EPYC, Intel Xeon).", "DD-RSH-CAM single point, with a search for lower states, in our DFT code (54 atoms): 22 s on one H200.", "DD-RSH-CAM relaxation, with a search for lower states, in our DFT code (54 atoms): 11 s on one H200.", "DD-RSH-CAM band edges of the host in our DFT code (2 atoms): 7 s on 16 vCPUs (AMD EPYC).", "DD-RSH-CAM relaxation, with a search for lower states, in our DFT code, 8 runs (54 atoms): 725 to 1,677 s each on 8 vCPUs (AMD EPYC, Intel Xeon).", "HSE06 single point, with a search for lower states, in our DFT code (54 atoms): 286 s on 8 vCPUs (Intel Xeon).", "DD-RSH-CAM single point, with a search for lower states, in our DFT code (54 atoms): 363 s on 8 vCPUs (Intel Xeon).", "HSE06 single point of a reference in our DFT code, 2 runs (4 to 29 atoms): 24 to 716 s each on 8 vCPUs (AMD EPYC).", "r²SCAN single point, with a search for lower states, in our DFT code, 3 runs (54 atoms): 81 to 207 s each on 8 vCPUs (Intel Xeon).", "r²SCAN single point of a reference in our DFT code, 2 runs (4 to 29 atoms): 5 to 75 s each on 8 vCPUs (AMD EPYC)."]}